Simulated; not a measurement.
{"formula": "Ag2FeCrO4", "space_group": "P-3m1", "property": "band gap", "method": {"name": "HSE06, without phonons or spin–orbit coupling", "program": "dft", "known_error": "In our tests on 44 magnetic insulators of 3d metals, HSE06 missed the measured gap, mostly an edge of absorption, by 0.7 eV on average, and was usually too wide."}, "notes": ["The least direct gap is taken within one spin.", "Whether the gap is direct is judged in the zone of the magnetic cell, which is 4 times as large as the crystal's primitive cell and folds its bands.", "The remaining notes are on the crystal's structure and ground state.", "r²SCAN+U can choose the wrong magnetic order, or give one to a crystal that really has none."], "caution": "The crystal's structure or ground state is in some doubt; see the notes after the results.", "structure": {"cell": {"a": 3.021, "c": 12.394}, "sites": [["Ag", "2d", "1/3", "2/3", 0.2517], ["Fe", "1a", 0, 0, 0], ["Cr", "1b", 0, 0, 0.5], ["O", "2d", "1/3", "2/3", 0.0831], ["O", "2d", "1/3", "2/3", 0.4207]], "relaxed_in": "r²SCAN+U (U = 2.5 eV on Fe and 1 eV on Cr)", "starting_structure": "a calculated one from the Open Quantum Materials Database"}, "values": {"band_gap_eV": 2.47, "gap_type": "between opposite spins", "least_direct_gap_eV": 2.71, "sizes_of_the_largest_moments_within_atomic_spheres_μB": {"Fe": 4.04, "Cr": 2.5}}, "ground_state": {"method": "r²SCAN+U", "program": "dft", "energy_above_hull_meV_per_atom": 2, "band_gap_eV": 1.47, "magnetic_order": "ferrimagnetic", "kind_of_order_is_decided_in_this_method": false}, "notes_on_the_results": {"notes": ["The valence top is in the majority spin, and the conduction bottom in the other.", "The remaining notes are on the crystal's structure and ground state.", "The magnetic order is undecided, since the lowest states are too close to rank with confidence.", "The gap depends on the order: in r²SCAN+U and on the same k-points, another state, with a net moment of 2.0 μB per formula unit, has a gap that is 0.09 eV wider."]}, "run_times": {"this_property": ["HSE06 single point with band energies (32 atoms, 16 k-points, bands at 7 k-points, spin-polarised): 3.9 min on 16 vCPUs (Intel Xeon)."]}}